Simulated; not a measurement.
{"fragment": "CH3CHOH", "formula": "C2H5O", "covered_by": "Cl*, 10 in the cell, or 8.9 a nm²", "face": "Mo(110)", "about": "Part of a network of reactions for the thermal atomic layer deposition of Mo on itself. The slab was cut from the crystal at rev-vdW-DF2's lattice (a = 3.149 Å), and is 6.7 Å thick, with its lowest 50% of atoms held. In rev-vdW-DF2's tests of this slab with Cl, CO and an adatom, a finer k-mesh than the energies' moved an energy of adsorption by up to 0.03 eV (1.5%), a wider cell (where the site was the same) by 0.02 eV (0.8%), and more held layers by 0.02 eV (0.9%), where the percentages are of those energies' mean size. ", "method": "Plane-wave PAW DFT in our DFT code. rev-vdW-DF2 made the structures and vibrations, from starts that learned potentials proposed, and r²SCAN+rVV10, optB88-vdW and RPBE are single points on those structures. optB88-vdW is close kin to rev-vdW-DF2, so their agreement shows little. RPBE has no dispersion, so it binds large fragments too weakly, to the slab and to each other. A star marks what is adsorbed. Energies are electronic, with no zero-point energy unless they say so. PET-MAD ran with D3 dispersion. The slab is Mo64, with its lowest 32 atoms held, in a cell of 1.12 nm² by 25 Å, with a dipole correction. Its k-mesh is 2×2 shifted for structures and 3×3 for energies, which are extrapolated from a Gaussian smearing of 0.2 eV. Each energy had a search for lower electronic states. rev-vdW-DF2's also tested for a magnet, and the other methods have spin only where it found one. In a bond or a structure the slab's atoms are marked (s) and the layer's (l), and z is from the slab's highest atom under the layer alone. Atoms count as bonded within 1.22 times the sum of their covalent radii plus 0.1 Å, and hollows of different stacking aren't told apart. Wavenumbers are with the slab held still, so by the reduced mass the stretch of a bond to one of its atoms is too low, by up to about half where that atom is much the lighter. The layer is held still too, so the stretch of a heavy atom's bond to one of its light atoms can be several times too low. The layer's copies are spectators, and whatever the equation names is added to them. Every structure has that same count, which stay whole on the slab but are arranged anew, and its energy is taken against the layer alone, as its own search arranged it, which needn't be the lowest way. What is added can squeeze the spectators into the rest of a small cell, which can cost more than on a wide face at this coverage. Only a metal atom that is added, bare or in a complex, may bond to spectators, and not if one of its ligands is their like. Any other bond to one counts as another species, and so as another step. Whether such a layer would form, or last at a process's temperature, isn't tested here.", "the_layer_alone_in_rev-vdW-DF2": {"copies_by_their_bonds": {"Cl to 3 Mo": 10}}, "known_errors": ["Against 9 binding energies of H, O and small molecules on Ru, Rh and Ir, derived from measurements, the mean absolute error was 0.33 eV (29% of the mean size) in rev-vdW-DF2, 0.49 (43%) in r²SCAN+rVV10, 0.33 (29%) in optB88-vdW and 0.29 (25%) in RPBE. In rev-vdW-DF2, all of them were too strong. RPBE's error is mostly that of NH₃ and two alkanes, which it binds too weakly or not at all. In rev-vdW-DF2, 7 differences between them of over 0.2 eV (0.61 on average) were 25% off, and 100% had the right sign. So rev-vdW-DF2 missed our pass mark (0.2 eV and 25%, with differences under 50% off and 85% right in sign). Trends between faces are barely tested. No measured case had a halogen, a precursor or a large ligand, or was on Mo or a compound.", "That check is of clean faces. Among spectators only two values were checked, water's binding among O on Ru and CO's barrier to burning among O on Rh (with 0.44 of a layer, against the measured 0.5), and the mean absolute error was 0.18 eV (20% of the mean size) in rev-vdW-DF2, 0.33 (37%) in r²SCAN+rVV10, 0.18 (21%) in optB88-vdW and 0.27 (30%) in RPBE. These are too few for a pass.", "A lower arrangement may exist. A fragment that is no step's reactant has seldom had such a start.", "Of 161 random states and tops on covered faces, a search twice as long from another seed found one lower by over 0.1 eV for 29 (18%), by 1.12 eV at most, and only a higher one for 25. It found one for 1 of the 2 that had none.", "In 14 random cases with no spin in the narrower cells, VASP's r²SCAN+rVV10 gave the saddles' heights over their two ends within 0.008 eV of this program's on average (1.0% of their mean size), and 0.04 eV at worst."], "search": "The learned potential PET-MAD relaxed 72 starts, and then 32 changes to the lowest. Some were set aside, as it bonded to a spectator (1 start). Another learned potential relaxed the lowest again. DFT relaxed 5 of the proposed structures.", "reaction": "2 CH4(g) + H2O(g) → CH3CHOH* + 2.5 H2(g)", "its_energy_eV": {"covered": {"rev-vdW-DF2": 2.86, "r²SCAN+rVV10": 3.02, "optB88-vdW": 2.85, "RPBE": 4.59, "range": "1.74 eV, 52% of their mean size (0.17 eV without RPBE)", "signs": "agree"}, "clean": {"rev-vdW-DF2": 0.98, "r²SCAN+rVV10": 1.03, "optB88-vdW": 0.97, "RPBE": 2.14}}, "rise_from_the_clean_face_eV": {"rev-vdW-DF2": 1.88, "r²SCAN+rVV10": 1.98, "optB88-vdW": 1.88, "RPBE": 2.45, "range": "0.57 eV, 28% of their mean size (0.10 eV without RPBE)", "signs": "agree"}, "in_rev-vdW-DF2": {"bonded": "C to 1 Mo; O to 1 Mo", "bonded_on_the_clean_face": "C to 2 Mo; H to 1 Mo; O to 1 Mo", "bonds_to_the_slab_Å": {"C5–Mo(s)": [2.28], "O7–Mo(s)": [2.19]}, "own_bonds_Å": {"C1–H2": 1.11, "C1–H3": 1.1, "C1–H4": 1.1, "C1–C5": 1.52, "C5–H6": 1.1, "C5–O7": 1.48, "O7–H8": 0.99}, "bader_charge_e": -0.37, "bader_charges_e": {"C1": 0.03, "H2": -0.0, "H3": 0.01, "H4": 0.01, "C5": 0.1, "H6": 0.0, "O7": -1.08, "H8": 0.57}, "work_function_eV": {"the_layer_alone": 4.63, "with_it": 4.44}, "wavenumbers_cm-1": "124 171 189 218 238 324 392 483 670 796 910 984 1050 1128 1232 1343 1356 1418 1434 2908 2915 2999 3041 3289", "to_the_nearest_spectators_Å": ["H8–Cl(l) 2.14", "H3–Cl(l) 2.55", "O7–Cl(l) 2.84"], "structure_Å": "C1 0.00 0.00 3.13; H2 -0.06 0.62 4.04; H3 -1.00 -0.41 2.93; H4 0.67 -0.84 3.34; C5 0.58 0.82 1.98; H6 1.63 1.04 2.23; O7 -0.09 2.14 1.93; H8 0.54 2.80 2.33; Mo(s) 0.84 -0.06 -0.11; Mo(s) -0.05 2.41 -0.24; Cl(l) 2.47 3.66 1.97; Cl(l) -2.92 0.73 1.69; Cl(l) -2.23 3.98 1.68"}, "doubts": ["Some of these results are doubtful; see the notes after them."], "notes_on_the_results": {"doubts": ["In rev-vdW-DF2 2 of 5 starts of CH3CHOH* didn't stay as they were. The lowest of those bonded to a spectator, or changed or pushed off one, 0.08 eV above the given state."]}, "run_times": ["a search for a fragment's layers with the learned potential PET-MAD (80 atoms): 1,005 s on 16 vCPUs (AMD EPYC).", "anneals by molecular dynamics, and relaxations with a learned potential, and not DFT (74 atoms): 76 s on one shared H100.", "relaxations with a learned potential, and not DFT, 2 runs (74 to 82 atoms): 2 to 3 s each on one shared H100.", "rev-vdW-DF2 relaxation of a slab in our DFT code, 10 runs (74 to 82 atoms): 46 to 624 s each on 16 vCPUs (AMD EPYC, Intel Xeon).", "rev-vdW-DF2 single point on a slab in our DFT code, with a search for lower electronic states, 4 runs (74 to 82 atoms): 24 to 526 s each on 16 vCPUs (AMD EPYC, Intel Xeon).", "a search for a fragment's poses with the learned potential PET-MAD (72 atoms): 450 s on 16 vCPUs (AMD EPYC).", "a search for a fragment's poses among spectators with the learned potential PET-MAD (82 atoms): 322 s on 16 vCPUs (AMD EPYC).", "r²SCAN+rVV10 single point on a slab in our DFT code, with a search for lower electronic states, 2 runs (74 to 82 atoms): 152 to 665 s each on 16 vCPUs (AMD EPYC, Intel Xeon).", "optB88-vdW single point on a slab in our DFT code, with a search for lower electronic states, 2 runs (74 to 82 atoms): 42 to 79 s each on 16 vCPUs (AMD EPYC).", "RPBE single point on a slab in our DFT code, with a search for lower electronic states, 2 runs (74 to 82 atoms): 41 to 55 s each on 16 vCPUs (AMD EPYC).", "rev-vdW-DF2 force constants of an adsorbate by finite differences in our DFT code, 2 runs (82 atoms): 584 to 1,458 s each on 16 vCPUs (AMD EPYC, Intel Xeon)."]}